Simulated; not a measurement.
{"formula": "Cd(BF4)2", "space_group": "C2/c", "property": "electric field gradients and quadrupole couplings", "method": {"name": "r²SCAN", "program": "dft", "known_error": "In our tests on 74 crystals, 83 quadrupole couplings of various elements lay typically 10% from the measured ones, and within 25% four times in five, though small ones can be far off."}, "notes": ["The gradients are for atoms at rest. Vzz is the tensor's principal value of largest size. A coupling is the size of eQVzz/h, for the isotope's tabulated quadrupole moment Q (Stone, IAEA, INDC(NDS)-0833, 2021). A site's number counts its element's sites in the structure's order.", "The remaining notes are on the crystal's structure and ground state.", "The gap of a halide in r²SCAN is typically 25 to 35% too narrow, by our tests."], "caution": "The crystal's structure or ground state is in some doubt; see the notes after the results.", "structure": {"cell": {"a": 8.963, "b": 6.655, "c": 9.565, "beta": 103.1}, "sites": [["Cd", "4e", 0, 0.1687, 0.25], ["B", "8f", 0.2084, 0.0127, 0.5887], ["F", "8f", 0.1107, 0.1234, 0.6542], ["F", "8f", 0.1381, 0.452, 0.3456], ["F", "8f", 0.1713, 0.1911, 0.1051], ["F", "8f", 0.1839, 0.0606, 0.4423]], "relaxed_in": "r²SCAN", "starting_structure": "a calculated one from the Alexandria database"}, "values": {"sites": {"Cd": {"Vzz_1e21_V_per_m2": 1.76, "asymmetry": 0.73}, "B": {"Vzz_1e21_V_per_m2": -0.145, "asymmetry": 0.7, "Vzz_axis": "at 26° to its shortest bond (to F)", "isotope": "11B", "quadrupole_coupling_size_MHz": 0.142, "highest_NQR_line_MHz": 0.077}, "F1": {"Vzz_1e21_V_per_m2": 13.5, "asymmetry": 0.31}, "F2": {"Vzz_1e21_V_per_m2": 15.8, "asymmetry": 0.18}, "F3": {"Vzz_1e21_V_per_m2": 13.7, "asymmetry": 0.39}, "F4": {"Vzz_1e21_V_per_m2": 16.4, "asymmetry": 0.15}}}, "ground_state": {"method": "r²SCAN", "program": "dft", "energy_above_hull_meV_per_atom": 20, "magnetic_order": "none"}, "notes_on_the_results": {"notes": ["By Löwdin's projections, B's p orbital along the axis of Vzz holds 0.51 electrons, and the two across it 0.51 each on average. These counts move charge from anions to cations, so they compare only between sites with like neighbours, and to about 0.03 electron. In our tests an imbalance of under 0.2 electron followed the gradient poorly.", "The remaining notes are on the crystal's structure and ground state.", "The crystal's relaxation moved far from the starting structure.", "The crystal lies 20 meV per atom above another structure of this formula, one from the Materials Project in space group Pbca."]}, "run_times": {"this_property": ["r²SCAN single point with electric field gradients (22 atoms, 147 k-points): 4 s on 16 vCPUs (AMD EPYC).", "r²SCAN single point (22 atoms, 147 k-points): 12 s on 16 vCPUs (Intel Xeon).", "Together these used 4.3 vCPU-minutes."]}}